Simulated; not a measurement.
{"material": "TaC on AlN(000-1)", "family": "contacts to nitride semiconductors", "design": {"semiconductor": "AlN", "face": "(000-1)", "contact": "TaC"}, "name": "TaC on AlN(000-1)", "semiconductor": "AlN", "semiconductor_face": "(000-1)", "contact": "TaC", "contact_structure": "rock salt", "contact_space_group": "Fm-3m", "spin": "none, so any magnetic order is left out", "terminating_element": null, "segregated_element": null, "method": "Periodic cells of alternating semiconductor and contact, each with two interfaces and its own orientation of the contact, which takes the strain. The learned potential PET-MAD chose each cell's endings and arrangement. Our DFT code then relaxed all but the semiconductor's middle in r²SCAN (PAW, 480 eV). A barrier joins r²SCAN's Fermi level to the bulk's HSE06 band edges through the electrostatic potential in that middle, with spin–orbit coupling in the valence edge. It is the named face's, and the interface energy is the mean of that face's and the opposite one's. The interface energy is against the bulk semiconductor and the strained contact, whose strain energy is the learned potential's, at the chemical potentials given, which are in the middle of any range that is left free, and against the pure element for any added atoms. That with no reservoir has each cell at the potentials that favour it least, of those that the two crystals allow. A relaxation has settled once its forces are under 0.12 eV/Å and the next step promises under 0.03 eV, or once they are under 0.35 eV/Å and two steps have gained under 0.03 eV.", "check_against_measurements": {"summary": "This method failed its comparison with measurements on such contacts. Against published electron barriers of 13 contacts on GaN and AlN, it was 1.16 eV off (root mean square), though studies of n-type and p-type layers differ by more than that among themselves. Within one study, the difference between two contacts was 1.00 eV off, which is worse than the 0.42 eV of predicting none. AlGaN₂, BN, most compounds and interface energies are unchecked. That comparison came before the search was made to favour stoichiometric faces, and a rerun of most of its cases was still worse than predicting none. The calculated gaps of GaN and AlN are 3.15 and 5.61 eV, against a measured 3.43 (Liu et al., MRS Proceedings) and 6.02 (Physical Review B 82, 075208, 2010). So these values are this method's, and aren't known to be a real contact's.", "properties": {}}, "notes": ["with one cell, the barrier is that of the arrangement found, and another search could give a different one", "on this polar face the barrier is rough, as the potential's slope in the semiconductor's middle is followed in a straight line to the face", "every interface is clean and at 0 K; the search lets the outer 3 to 4 Å of each crystal mix, which for a reactive metal can take up most or all of the contact, as that may be only 11 Å thick", "the search is short and can miss the lowest arrangement, and the barriers have no image lowering or band bending", "the k-mesh is shifted to leave out the zone's centre, so states at a band's very edge aren't sampled; a negative barrier means that the Fermi level lies in the band, and its size is rough", "VASP supplied the band edges' small steps from the k-mesh to the true extrema, and the spin–orbit shift", "in choosing the cells, any more or less N than a stoichiometric face has was priced at whichever end of the semiconductor's range of chemical potentials favours it least", "the search could add or remove outer atoms, so the element that meets the contact needn't be the one that usually ends this face"], "electron_barrier_eV": 2.89, "hole_barrier_eV": 2.72, "hse06_band_gap_eV": 5.61, "interface_energy_J_per_m2": 1.6, "interface_energy_with_no_reservoir_J_per_m2": 2.32, "values_are": "means over the cells", "cells_without_a_result": 0, "barrier_standard_error_eV": 0.27, "barrier_standard_error_is": "from the 0.27 eV by which such a contact's cells usually scatter", "chemical_potentials_against_the_elements_eV": {"Al": -1.63, "N": -1.63, "Ta": -0.74, "C": -0.74}, "cells": [{"contact_face": "(111)", "contact_strains_percent": [-1.6, -1.6], "area_angstrom2": 25.1, "formula": "C15Al27N27Ta18", "electron_barrier_eV": 2.89, "hole_barrier_eV": 2.72, "interface_energy_J_per_m2": 1.6, "rough_electron_barrier_at_the_opposite_face_eV": 1.85, "k_mesh": [6, 6, 1], "largest_force_eV_per_angstrom": 0.03, "relaxation_settled": true, "thickest_mixed_layer_angstrom": 0.0, "contact_atoms": 33, "contact_atoms_over_3.6_angstrom_from_the_semiconductors": 27, "structure_from_the_learned_potential": {"lattice_angstrom": [[4.659, 2.69, 0.0], [-4.659, 2.69, 0.0], [-0.008, -1.792, 37.774]], "species": ["Ta", "Ta", "Ta", "C", "C", "C", "Ta", "Ta", "Ta", "Al", "Al", "Al", "N", "N", "N", "Al", "Al", "Al", "N", "N", "N", "Al", "Al", "Al", "N", "N", "N", "Al", "Al", "Al", "N", "N", "N", "Al", "Al", "Al", "N", "N", "N", "Al", "Al", "Al", "N", "N", "N", "Al", "Al", "Al", "N", "N", "N", "Al", "Al", "Al", "N", "N", "N", "Al", "Al", "Al", "N", "N", "N", "Ta", "Ta", "Ta", "C", "C", "C", "Ta", "Ta", "Ta", "C", "C", "C", "Ta", "Ta", "Ta", "C", "C", "C", "Ta", "Ta", "Ta", "C", "C", "C"], "cartesian_positions_angstrom": [[3.115, 1.796, -15.005], [0.01, 1.796, -15.005], [-3.096, 1.796, -15.005], [0.007, 0.002, -13.737], [-1.546, 2.692, -13.737], [1.56, 2.692, -13.737], [-1.549, 0.9, -12.479], [0.004, 3.589, -12.478], [1.557, 0.9, -12.478], [1.554, 2.689, -10.234], [-1.552, 2.689, -10.235], [4.66, 2.689, -10.235], [-3.106, 3.586, -9.669], [0.0, 3.586, -9.669], [3.106, 3.586, -9.669], [1.553, 0.897, -7.726], [0.0, 3.586, -7.726], [3.106, 3.587, -7.725], [-1.553, 2.69, -7.184], [1.553, 2.69, -7.184], [-4.659, 2.69, -7.184], [-1.552, 2.689, -5.255], [0.001, -0.0, -5.255], [1.554, 2.69, -5.255], [1.553, 0.896, -4.697], [-1.553, 0.896, -4.697], [-0.0, 3.586, -4.697], [1.553, 0.897, -2.781], [-1.553, 0.897, -2.781], [0.0, 3.586, -2.781], [-1.553, 2.69, -2.193], [0.0, 0.0, -2.193], [1.553, 2.69, -2.193], [-1.553, 2.69, -0.294], [0.0, 0.0, -0.294], [1.553, 2.69, -0.294], [1.553, 0.897, 0.294], [-1.553, 0.897, 0.294], [0.0, 3.586, 0.294], [1.553, 0.897, 2.193], [-1.553, 0.897, 2.193], [0.0, 3.586, 2.193], [-1.553, 2.69, 2.781], [0.0, 0.0, 2.781], [1.553, 2.69, 2.781], [-1.552, 2.69, 4.672], [0.001, 0.0, 4.672], [1.554, 2.69, 4.672], [1.554, 0.896, 5.28], [-1.552, 0.896, 5.28], [0.0, 3.586, 5.28], [0.001, 3.586, 7.166], [3.106, 3.586, 7.166], [1.554, 0.897, 7.166], [1.554, 2.689, 7.782], [-1.552, 2.689, 7.782], [4.66, 2.689, 7.782], [1.555, 2.689, 9.662], [-1.55, 2.689, 9.662], [-4.656, 2.689, 9.662], [-1.551, 0.895, 10.268], [0.002, 3.585, 10.268], [-3.104, 3.585, 10.268], [0.003, 3.588, 12.374], [-1.55, 0.898, 12.374], [1.556, 0.898, 12.374], [0.002, 1.795, 13.545], [-3.104, 1.795, 13.545], [3.108, 1.795, 13.545], [-1.549, 2.69, 14.852], [-4.655, 2.69, 14.852], [1.557, 2.69, 14.852], [1.555, 0.897, 16.192], [-1.551, 0.897, 16.192], [0.002, 3.587, 16.192], [-3.103, 1.795, 17.52], [3.109, 1.795, 17.52], [0.003, 1.795, 17.52], [1.555, 2.691, 18.811], [-1.551, 2.691, 18.811], [0.002, 0.001, 18.811], [1.556, 0.898, 20.097], [-1.55, 0.898, 20.097], [0.002, 3.588, 20.097], [-3.104, 1.795, 21.439], [3.107, 1.795, 21.439], [0.001, 1.795, 21.439]]}, "structure_relaxed_in_r2scan": {"lattice_angstrom": [[4.659, 2.69, 0.0], [-4.659, 2.69, 0.0], [-0.0, -1.79, 37.912]], "species": ["Ta", "Ta", "Ta", "C", "C", "C", "Ta", "Ta", "Ta", "Al", "Al", "Al", "N", "N", "N", "Al", "Al", "Al", "N", "N", "N", "Al", "Al", "Al", "N", "N", "N", "Al", "Al", "Al", "N", "N", "N", "Al", "Al", "Al", "N", "N", "N", "Al", "Al", "Al", "N", "N", "N", "Al", "Al", "Al", "N", "N", "N", "Al", "Al", "Al", "N", "N", "N", "Al", "Al", "Al", "N", "N", "N", "Ta", "Ta", "Ta", "C", "C", "C", "Ta", "Ta", "Ta", "C", "C", "C", "Ta", "Ta", "Ta", "C", "C", "C", "Ta", "Ta", "Ta", "C", "C", "C"], "cartesian_positions_angstrom": [[3.107, 1.793, -15.22], [0.001, 1.793, -15.22], [-3.105, 1.793, -15.22], [0.001, -0.003, -13.916], [-1.552, 2.687, -13.916], [1.554, 2.687, -13.916], [-1.553, 0.891, -12.694], [0.0, 3.581, -12.694], [1.553, 0.891, -12.694], [1.553, 2.69, -10.28], [-1.553, 2.69, -10.28], [4.659, 2.69, -10.28], [-3.106, 3.587, -9.662], [-0.0, 3.587, -9.662], [3.106, 3.587, -9.662], [1.553, 0.896, -7.757], [0.0, 3.586, -7.757], [3.106, 3.587, -7.757], [-1.553, 2.69, -7.172], [1.553, 2.69, -7.172], [-4.659, 2.69, -7.172], [-1.553, 2.69, -5.268], [0.0, -0.0, -5.268], [1.553, 2.69, -5.268], [1.553, 0.896, -4.684], [-1.553, 0.896, -4.684], [-0.0, 3.586, -4.684], [1.553, 0.897, -2.781], [-1.553, 0.897, -2.781], [0.0, 3.586, -2.781], [-1.553, 2.69, -2.193], [0.0, 0.0, -2.193], [1.553, 2.69, -2.193], [-1.553, 2.69, -0.294], [0.0, 0.0, -0.294], [1.553, 2.69, -0.294], [1.553, 0.897, 0.294], [-1.553, 0.897, 0.294], [0.0, 3.586, 0.294], [1.553, 0.897, 2.193], [-1.553, 0.897, 2.193], [0.0, 3.586, 2.193], [-1.553, 2.69, 2.781], [0.0, 0.0, 2.781], [1.553, 2.69, 2.781], [-1.553, 2.69, 4.685], [0.0, -0.0, 4.685], [1.553, 2.69, 4.685], [1.553, 0.896, 5.268], [-1.553, 0.896, 5.268], [-0.0, 3.586, 5.268], [0.0, 3.586, 7.172], [3.106, 3.586, 7.172], [1.553, 0.896, 7.172], [1.553, 2.689, 7.754], [-1.553, 2.689, 7.754], [4.659, 2.689, 7.754], [1.553, 2.685, 9.661], [-1.553, 2.685, 9.661], [-4.659, 2.685, 9.661], [-1.553, 0.891, 10.212], [0.0, 3.581, 10.212], [-3.106, 3.581, 10.212], [0.0, 3.59, 12.326], [-1.553, 0.9, 12.326], [1.553, 0.9, 12.326], [0.0, 1.798, 13.535], [-3.106, 1.798, 13.535], [3.106, 1.798, 13.535], [-1.553, 2.691, 14.836], [-4.659, 2.691, 14.836], [1.553, 2.691, 14.836], [1.553, 0.902, 16.169], [-1.553, 0.902, 16.169], [0.0, 3.592, 16.169], [-3.105, 1.803, 17.495], [3.106, 1.803, 17.495], [0.0, 1.803, 17.495], [1.553, 2.694, 18.762], [-1.553, 2.694, 18.762], [0.0, 0.004, 18.762], [1.553, 0.9, 20.044], [-1.553, 0.9, 20.044], [0.0, 3.59, 20.044], [-3.106, 1.795, 21.393], [3.106, 1.795, 21.393], [0.0, 1.795, 21.393]]}}], "notes_on_the_results": {"notes": ["the search could add or remove atoms at the chemical potentials given, as if from a reservoir, and the interface energy includes what that gained; had the two crystals been their only source, with pure elements left over, the same cells would give 2.32 J/m², or less if those elements reacted in turn"]}, "run_times": ["structure search with the learned potential PET-MAD, 2 runs (87 to 203 atoms): 398 to 1,063 s each on 16 vCPUs (AMD EPYC).", "r²SCAN relaxation in our DFT code (87 atoms): 149 s on 16 vCPUs (Intel Xeon).", "r²SCAN single point in our DFT code (87 atoms): 289 s on 16 vCPUs (Intel Xeon)."]}